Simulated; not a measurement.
{"formula": "Y2Cu5Al5", "space_group": "Pmmm", "property": "plasma frequency and Fermi velocity", "method": {"name": "r²SCAN", "program": "The DFT code and BoltzTraP2 26.3.1", "known_error": "In our tests on 28 metals, its plasma frequencies missed the measured ones by 13% in the median and were mostly too high, most of all in the magnets Fe and FeSn, at 1.7 and 2.6 times the measured."}, "notes": ["BoltzTraP2 interpolated the bands from 3400 irreducible k-points. The sums over the Fermi surface are at 300 K, without spin–orbit coupling. The plasma frequency is Drude's, unscreened. All electrons are taken to have one mean free path λ, which isn't calculated. Correlations that make electrons heavier are left out."], "structure": {"cell": {"a": 4.069, "b": 5.271, "c": 8.977}, "sites": [["Y", "1a", 0, 0, 0], ["Y", "1g", 0, 0.5, 0.5], ["Cu", "1d", 0.5, 0, 0.5], ["Cu", "2q", 0, 0, 0.3373], ["Cu", "2r", 0, 0.5, 0.1674], ["Al", "1f", 0.5, 0.5, 0], ["Al", "4v", 0.5, 0.249, 0.2607]], "relaxed_in": "r²SCAN", "starting_structure": "a calculated one from the Alexandria database"}, "values": {"plasma_frequency_eV": 4.82, "rms_fermi_velocity_1e5_m_per_s": 7.11, "resistivity_times_mean_free_path_1e-16_ohm_m2": 15.6, "lowest_plasma_frequency_eV": 4.62, "highest_plasma_frequency_eV": 5.15, "resistivity_times_mean_free_path_along_best_axis_1e-16_ohm_m2": 14.4, "resistivity_times_mean_free_path_along_worst_axis_1e-16_ohm_m2": 16.4}, "ground_state": {"method": "r²SCAN", "program": "dft", "energy_above_hull_meV_per_atom": 0, "magnetic_order": "none"}, "notes_on_the_results": {"notes": ["The plasma frequency is 5.15 eV along a, 4.68 along c and 4.62 along b, with a root mean square of 4.82. On their own k-mesh, these sums have 0.28 states per eV and atom at the Fermi level.", "The resistivity times λ is 14.4 × 10⁻¹⁶ Ω m² along a, 16.2 along b and 16.4 along c, with a harmonic mean of 15.6."]}, "run_times": {"this_property": ["r²SCAN single point with band energies, 13 runs (12 atoms, 252 k-points): from 10 s (bands at 80 k-points) to 24 s (bands at 850 k-points) on 16 vCPUs (AMD EPYC), summing to 4.1 min.", "BoltzTraP2, band interpolation and Boltzmann transport, 4 runs (12 atoms, 6 bands): from 5 s (80 irreducible k-points) to 13 s (1,260 irreducible k-points) on 4 vCPUs (Intel Xeon), summing to 33 s.", "BoltzTraP2, band interpolation and Boltzmann transport (12 atoms, 6 bands, 3,400 irreducible k-points): 70 s on 32 vCPUs (AMD EPYC).", "Together these used 1.7 vCPU-hours."]}}